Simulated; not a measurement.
{"formula": "CaMg2As2", "space_group": "P-3m1", "property": "point defect", "of": {"defect": "Li on Mg's site"}, "method": {"name": "r²SCAN supercell at one k-point, searched from several starting structures in PBEsol, corrected for its size, and set against HSE06's band edges", "program": "VASP 6.6.1, with our DFT code for the band edges and the permittivity, and pydefect 0.10.1 for the correction", "known_error": "Twenty-four acceptors' levels were 0.26 eV from measured ones on average, and mostly too deep; formation energies were 0.5 eV off for Schottky and Frenkel pairs, nearly all in halides, and a like calculation of neutral oxygen vacancies was 0.8 eV off."}, "notes": ["Charges from +1 to −1 were calculated, in a supercell of 50 atoms whose images lie 10.4 Å apart. There, at one mean-value k-point, away from Γ, VASP relaxed eight defect structures with PBEsol, and then, with r²SCAN, the best at each charge that the defect held. A relaxation stops, often at its first step in the second functional, once it is predicted to gain under 4 meV more in the first or 8 meV in the second, and that gain is counted. One that runs out of steps may have up to 50 meV left. The size correction (after Kumagai and Oba) uses a static permittivity of 13.2 to 15.6 by axis.", "Only the nearest neighbours are listed, so longer bonds may be left out.", "The remaining notes are on the crystal's structure and ground state.", "The gap in r²SCAN is typically 20 to 30% too narrow, by our tests."], "values": {"host_band_gap_eV": 1.91, "stable_charges": [0, -1], "transition_levels": [{"charges": "0/-1", "above_valence_band_eV": 0.03, "below_conduction_band_eV": 1.88, "kind": "shallow acceptor"}], "formation_energy_with_fermi_level_at_valence_band_top_eV": {"0": 0.64, "-1": 0.67}, "formation_energy_with_fermi_level_in_mid_gap_eV": -0.29, "growth_for_these_energies": {"favours_the_defect": "most", "chemical_potentials_from_elements_at_0_K_eV": {"Li": -1.11, "Mg": -1.52}, "in_equilibrium_with": ["solid CaAs₃ from the Materials Project", "solid LiCaAs from the Materials Project", "solid LiMgAs from the Materials Project"]}}, "structure": {"cell": {"a": 4.347, "c": 7.117}, "sites": [["Ca", "1a", 0, 0, 0], ["Mg", "2d", "1/3", "2/3", 0.3662], ["As", "2d", "1/3", "2/3", 0.7492]], "relaxed_in": "r²SCAN", "starting_structure": "a measured one from the Crystallography Open Database"}, "ground_state": {"method": "r²SCAN", "program": "our DFT code", "energy_above_hull_meV_per_atom": 0, "magnetic_order": "none"}, "notes_on_the_results": {"notes": ["Aligned by the mean electrostatic potential, HSE06's valence-band top lies 0.21 eV below r²SCAN's, and its conduction-band bottom 0.04 eV above r²SCAN's, whose gap is 1.66 eV with the supercell's settings. Unless it is said below, a deep level stays put while those edges move, so its depth changes by that edge's shift.", "The level (0/−1) is shallow: no deeper state of its hole was found by a search that began in PBEsol, and a hydrogen-like model with a calculated band mass of 0.38 free-electron masses binds it by roughly 0.026 eV.", "At a charge of −1, it has 4 As at 2.64 to 2.80 Å and 3 Mg at 3.07 Å, where Mg had 4 As at 2.64 to 2.73 Å and 3 Mg at 3.15 Å.", "With the Fermi level less than 1.24 eV below the conduction-band bottom its energy is below zero, so it would form until it had pushed the Fermi level back."]}, "run_times": {"this_property": ["Our DFT code, r²SCAN single point (5 atoms, 108 k-points): 4 s on 4 vCPUs (AMD EPYC).", "Our DFT code, HSE06 single point with band energies (5 atoms, 108 k-points, bands at 2 k-points): 23 s on 16 vCPUs (AMD EPYC).", "Our DFT code, r²SCAN single point with band energies (5 atoms, 196 k-points, bands at 4 k-points): 5 s on 4 vCPUs (AMD EPYC).", "Our DFT code, r²SCAN DFPT Γ-point phonons, permittivity and Born charges with their ground state (5 atoms, 144 k-points, 405-point k-mesh for the density and further k-points of its own for the field's response): 19 s on 16 vCPUs (AMD EPYC).", "pydefect, finite-size charge corrections, 7 runs: 2 s each on 4 vCPUs (AMD EPYC), summing to 14 s.", "Its runs, timed or not, include those on the perfect crystal, and any on an element, but not those behind its hull of competing phases."]}}